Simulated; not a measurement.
{"formula": "Ag3Cu3P2S8", "space_group": "P1", "property": "dielectric response", "method": {"name": "r²SCAN perturbation theory, at 0 K", "program": "dft"}, "notes": ["In our tests on crystals that have gaps under 1.5 eV and no Pb or Bi, the electronic permittivity was up to 40% off.", "Our six compounds of Cu had electronic permittivities 15 to 38% too high.", "The indices and the reflectance, at normal incidence, hold well below the gap and above the vibrations, and the polarisability is by Clausius and Mossotti's relation. A single permittivity is a mean over directions, and the single index and the reflectance follow from the mean electronic permittivity. The principal indices are listed lowest first, and the birefringence is their spread.", "Tensors have x along a and y in the plane of a and b, and a Born tensor is that of the atom at its site's listed position, with a row for each direction of the field. An element's sites are numbered in the structure's order.", "The listed frequencies are harmonic, at Γ and transverse, with each degenerate set given once. Stability away from Γ wasn't calculated.", "The static permittivity is for a cell that keeps its shape, so it leaves out any part from a piezoelectric strain.", "The remaining notes are on the crystal's structure and ground state.", "r²SCAN puts Cu's and Ag's filled d levels too high, so such a compound's gap is typically 0.6 to 1.1 eV too narrow, and can close."], "caution": "Some of these results are doubtful; see the notes after them.", "values": {"static_permittivity": 9.55, "electronic_permittivity": 7.51, "ionic_permittivity": 2.05, "refractive_index": 2.74, "principal_refractive_indices": [2.709, 2.721, 2.789], "birefringence": 0.08, "reflectance_below_the_gap": 0.216, "electronic_polarisability_Å3_per_formula_unit": 50.2, "static_permittivity_tensor": [[9.48, -0.04, 0.01], [-0.04, 9.28, 0.01], [0.01, 0.01, 9.89]], "electronic_permittivity_tensor": [[7.77, 0.02, 0.03], [0.02, 7.39, 0.03], [0.03, 0.03, 7.36]], "born_charges_e": [{"site": "Ag1", "mean": 1.04, "tensor": [[1.04, -0.07, -0.01], [0.01, 0.84, 0.01], [0, -0.01, 1.24]]}, {"site": "Ag2", "mean": 0.96, "tensor": [[0.98, -0.01, 0.02], [-0.06, 1.03, 0.02], [-0.02, 0.03, 0.88]]}, {"site": "Ag3", "mean": 1.07, "tensor": [[1.07, 0.04, -0.02], [-0.01, 0.89, 0.02], [0.04, 0.02, 1.26]]}, {"site": "Cu1", "mean": 0.65, "tensor": [[0.63, -0.07, -0.1], [0, 0.69, 0.09], [0.18, -0.16, 0.64]]}, {"site": "Cu2", "mean": 0.78, "tensor": [[0.76, 0.1, -0.21], [-0.04, 0.86, -0.18], [0.14, 0.05, 0.74]]}, {"site": "Cu3", "mean": 0.76, "tensor": [[0.74, 0.07, 0.14], [-0.02, 0.82, 0.09], [-0.13, -0.12, 0.72]]}, {"site": "P1", "mean": 3.0, "tensor": [[3.3, 0.01, 0.07], [-0.11, 2.69, -0.09], [0.03, -0.07, 3.01]]}, {"site": "P2", "mean": 3.01, "tensor": [[3.16, -0.13, -0.09], [-0.11, 2.87, 0.02], [0, -0.05, 3.0]]}, {"site": "S1", "mean": -1.37, "tensor": [[-2.37, -0.01, 0.03], [0.23, -1.05, 0.03], [-0.02, 0.01, -0.7]]}, {"site": "S2", "mean": -1.32, "tensor": [[-0.9, 0.19, 0.28], [0.29, -1.04, -0.44], [0.33, -0.43, -2.02]]}, {"site": "S3", "mean": -1.39, "tensor": [[-1.28, -0.45, 0.03], [-0.54, -2.18, 0], [-0.06, -0.05, -0.72]]}, {"site": "S4", "mean": -1.5, "tensor": [[-1.14, 0.16, -0.39], [0.24, -1.08, 0.51], [-0.45, 0.57, -2.28]]}, {"site": "S5", "mean": -1.42, "tensor": [[-2.61, 0.07, 0.12], [-0.04, -0.92, 0.04], [-0.01, 0.01, -0.73]]}, {"site": "S6", "mean": -1.52, "tensor": [[-1.05, -0.15, 0.48], [-0.13, -1.2, 0.53], [0.38, 0.71, -2.31]]}, {"site": "S7", "mean": -1.33, "tensor": [[-1.03, -0.18, -0.31], [-0.25, -0.94, -0.47], [-0.36, -0.42, -2.01]]}, {"site": "S8", "mean": -1.44, "tensor": [[-1.3, 0.43, -0.06], [0.53, -2.27, -0.19], [-0.05, -0.09, -0.74]]}], "infrared_active_frequencies_cm-1": [34, 34, 46, 49, 52, 58, 62, 70, 75, 85, 94, 98, 102, 109, 117, 138, 148, 157, 174, 181, 193, 200, 215, 222, 224, 233, 252, 255, 264, 271, 279, 285, 290, 301, 304, 309, 314, 374, 384, 464, 468, 481, 496, 509, 513], "permittivity_that_each_adds": [0.11, 0.0, 0.03, 0.01, 0.02, 0.01, 0.01, 0.01, 0.01, 0.01, 0.01, 0.02, 0.05, 0.0, 0.01, 0.39, 0.28, 0.01, 0.15, 0.0, 0.02, 0.0, 0.0, 0.0, 0.0, 0.0, 0.0, 0.0, 0.01, 0.02, 0.03, 0.01, 0.03, 0.02, 0.01, 0.01, 0.01, 0.01, 0.01, 0.06, 0.21, 0.24, 0.04, 0.14, 0.05], "other_optical_frequencies_cm-1": [], "highest_polar_longitudinal_frequency_cm-1": 527}, "structure": {"cell": {"a": 6.261, "b": 6.365, "c": 7.705, "alpha": 89.59, "beta": 89.63, "gamma": 89.48}, "sites": [["Ag", "1a", 0, 0, 0], ["Ag", "1a", 0.0079, 0.474, 0.7398], ["Ag", "1a", 0.4834, 0.2983, 0.4914], ["Cu", "1a", 0.0023, 0.4863, 0.2464], ["Cu", "1a", 0.4877, 0.8577, 0.7512], ["Cu", "1a", 0.494, 0.8416, 0.2468], ["P", "1a", 0.4944, 0.3482, 0.0019], ["P", "1a", 0.9805, 0.974, 0.4919], ["S", "1a", 0.313, 0.9351, 0.4967], ["S", "1a", 0.3624, 0.5026, 0.2161], ["S", "1a", 0.4001, 0.0326, 1.0012], ["S", "1a", 0.4005, 0.5022, 0.7772], ["S", "1a", 0.821, 0.363, 0.0141], ["S", "1a", 0.8521, 0.8471, 0.7159], ["S", "1a", 0.859, 0.8161, 0.278], ["S", "1a", 0.8894, 0.2846, 0.4752]], "relaxed_in": "r²SCAN", "starting_structure": "a calculated one from the Materials Project"}, "ground_state": {"method": "r²SCAN", "program": "dft", "energy_above_hull_meV_per_atom": 6, "magnetic_order": "none"}, "notes_on_the_results": {"notes": ["The k-mesh may be coarse for the vibrations. It wasn't refined further, since a small error in their forces would change the static permittivity by under 4%.", "Of the 2.05 that the ions add to the mean permittivity, 0.39 comes from the vibration at 138 cm⁻¹ (kinetic energy 47% S, 23% Cu, 16% P and 14% Ag), 0.28 from that at 148 cm⁻¹ (48% S, 31% Cu and 13% P) and 0.24 from that at 481 cm⁻¹ (60% P and 40% S). The lowest vibration that adds 0.1 or more is at 34 cm⁻¹ (77% Ag, 13% S and 10% Cu), and adds 0.11. The polar vibrations' mean frequency, weighted by what each adds and taken over inverse squares, is 107 cm⁻¹.", "The lowest optical vibration's kinetic energy is 77% Ag, 13% S and 10% Cu, and the highest one's 63% P and 37% S."], "on_the_method": {"known_error": "In our tests against measurements, in r²SCAN, electronic permittivities over 5, in transition metals' compounds, were typically 16% too high (12 crystals), and static ones under 20 in those compounds were 13% off (10, mostly measured at room temperature)."}}, "run_times": {"this_property": ["r²SCAN DFPT Γ-point phonons, permittivity and Born charges with their ground state (16 atoms, 54 k-points, further k-points of its own for the field's response): 3.4 min on 16 vCPUs (AMD EPYC)."]}}